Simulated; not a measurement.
{"formula": "Ga2SnGeS6", "space_group": "Fdd2", "property": "Bader charges", "method": {"name": "r²SCAN+rVV10, with Bader's analysis of the density", "program": "our DFT code", "known_error": "In our tests on over 100 crystals, our DFT code's and VASP's mean charges of an element differed by 0.01 e in the median, and by about 0.3 e at most, in perchlorates, where our DFT code's match a calculation with all the electrons."}, "notes": ["Sites are numbered by element in the order of the structure's list, and are given only where an element's atoms differ by 0.05 e or more.", "A Bader charge is not an oxidation state: in a salt it's usually smaller, and in an alloy it also counts how the atoms share the space.", "Our own script averages the atoms' charges, and gives any maximum of the density on a bond between two like atoms of a non-metal or metalloid to those atoms.", "The values leave out spin–orbit coupling.", "The remaining notes are on the crystal's structure and ground state.", "The gap in r²SCAN+rVV10 is typically 20 to 30% too narrow, by our tests."], "structure": {"cell": {"a": 7.167, "b": 45.27, "c": 11.646}, "sites": [["Ga", "16b", 0.0075, 0.1844, 0], ["Ga", "16b", 0.0268, 0.1336, 0.2306], ["Sn", "16b", 0.04, 0.3256, 0.0976], ["Ge", "8a", 0, 0, 0.3129], ["Ge", "8a", 0, 0, 0.8022], ["S", "16b", -0.0021, 0.0397, 0.2031], ["S", "16b", 0.0135, 0.3695, 0.924], ["S", "16b", -0.0049, 0.1441, 0.8933], ["S", "16b", 0.0074, 0.2544, 0.1773], ["S", "16b", 0.0172, 0.0392, 0.6861], ["S", "16b", 0.0923, 0.1809, 0.1857]], "relaxed_in": "r²SCAN+rVV10", "starting_structure": "a calculated one from the Materials Project"}, "values": {"mean_charges_e": {"Ga": 1.3, "Sn": 1.14, "Ge": 1.38, "S": -0.85}, "charges_of_unlike_sites_e": {"S1": -0.82, "S2": -0.94, "S3": -0.92, "S4": -0.72, "S5": -0.82, "S6": -0.91}, "mean_basin_volumes_Å3": {"Ga": 11.9, "Sn": 26.0, "Ge": 13.2, "S": 28.8}}, "ground_state": {"method": "r²SCAN+rVV10", "program": "our DFT code", "energy_above_hull_meV_per_atom": 48, "magnetic_order": "none"}, "run_times": {"this_property": ["Our DFT code, r²SCAN+rVV10 single point with Bader charges (40 atoms, 45 k-points): 56 s on 16 vCPUs (AMD EPYC)."]}}